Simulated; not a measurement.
{"formula": "Ti4IrAu", "space_group": "P4/mmm", "property": "relaxed structure and formation energy", "method": {"name": "r²SCAN", "program": "our DFT code", "known_error": "On alloys and other crystals with few anions or none in our tests, it missed measured formation enthalpies by 0.05 eV per atom and volumes by 1.5% on average. Its competing phases and elements may have used any of our builds. Put on one zero, their energies agreed within 0.13 meV per atom in nine of ten, but about one magnetic run in fifty ended in another state."}, "notes": ["A learned potential took the relaxation's first steps, and DFT finished it. No distortion of lower symmetry was looked for, except any that an order of spins or orbitals brings, so the crystal may be unstable against one.", "The values with spin–orbit coupling rest on a further run, with no atom moved. All the others leave it out. In our tests on six compounds, our DFT code and VASP differed by 0.01 eV per atom on average in the coupling's effect on the formation energy.", "The hull is built from a list of measured and predicted phases of these elements, in the same method. Most of those were relaxed by a learned potential and then loosely by DFT, which in a few left the potential's cell as it was.", "In our tests the cohesive energies of 22 transition metals missed by 0.4 eV per atom on average, and a compound carries its elements' errors in proportion.", "The states at the Fermi level are averaged over about 0.1 eV.", "A label such as Ti1 counts that element's sites, in the structure's order.", "The formation energy is relative to ω-Ti (lower in r²SCAN than its usual form), fcc Ir and fcc Au.", "Our list of phases has no other structure of this formula, so none was compared."], "values": {"formation_energy_eV_per_atom": -0.569, "energy_above_hull_meV_per_atom": 30, "cohesive_energy_eV_per_atom": 5.45, "band_gap_eV": 0.0, "states_at_fermi_level_per_eV_per_atom": 0.47, "unenhanced_sommerfeld_coefficient_mJ_per_K2_per_mol_of_atoms": 1.12, "density_g_per_cm3": 9.94, "volume_Å3_per_atom": 16.16, "magnetic_order": "none", "formation_energy_with_spin_orbit_eV_per_atom": -0.579, "band_gap_with_spin_orbit_eV": 0.0, "states_at_fermi_level_with_spin_orbit_per_eV_per_atom": 0.47, "dimensions_of_bonding": 3, "is_polar": false, "nearest_neighbours_Å": {"Ti–Ir": 2.68, "Ti–Ti": 2.79, "Ti–Au": 2.84}, "neighbours": {"Ti1": "8 Ti (4 at 2.79 and 4 at 3.04 Å) and 4 Au at 2.84 Å", "Ti2": "4 Ir at 2.68 Å and 9 Ti (4 at 2.79, 4 at 3.04 and 1 at 3.22 Å)", "Ir": "8 Ti at 2.68 Å and 4 Ir at 3.04 Å", "Au": "8 Ti at 2.84 Å and 4 Au at 3.04 Å [cuboctahedron]"}, "lowest_mixture_of_other_formulas": [{"formula": "Ti2Ir", "space_group": "I4/mmm", "share_of_atoms": 0.5, "formation_energy_eV_per_atom": -0.781, "structure_is_by_analogy": true}, {"formula": "Ti3Au", "space_group": "Pm-3n", "share_of_atoms": 0.333, "formation_energy_eV_per_atom": -0.387, "structure_is_from": "the Materials Project"}, {"formula": "TiAu", "space_group": "Pmma", "share_of_atoms": 0.167, "formation_energy_eV_per_atom": -0.478, "structure_is_from": "the Materials Project"}], "energy_above_that_mixture_meV_per_atom": 30}, "structure": {"cell": {"a": 3.037, "c": 10.515}, "sites": [["Ti", "2g", 0, 0, 0.3228], ["Ti", "2h", 0.5, 0.5, 0.153], ["Ir", "1a", 0, 0, 0], ["Au", "1d", 0.5, 0.5, 0.5]], "relaxed_in": "r²SCAN", "before_relaxation": {"source": "a calculated one from the Open Quantum Materials Database", "space_group": "P4/mmm", "cell": {"a": 3.059, "c": 10.369}, "sites": [["Ti", "2g", 0, 0, 0.3213], ["Ti", "2h", 0.5, 0.5, 0.1548], ["Ir", "1a", 0, 0, 0], ["Au", "1d", 0.5, 0.5, 0.5]]}}, "notes_on_the_results": {"notes": ["No lower state came from starting with parallel or opposed spins."]}, "run_times": {"relaxation_and_ground_state": ["The learned potential PET-MAD, first guess at the structure, which DFT may not use (6 atoms): 12 s on 4 vCPUs (Intel Xeon).", "Our DFT code, r²SCAN single point, 13 runs: from 7 s (6 atoms, 324 k-points, light settings) to 32 s (12 atoms, 200 k-points, spin-polarised, light settings) on 4 vCPUs (AMD EPYC), summing to 3.4 min.", "Our DFT code, r²SCAN relaxation (6 atoms, 392 k-points, 6 steps): 16 s on 4 vCPUs (AMD EPYC).", "Our DFT code, r²SCAN single point with band energies (6 atoms, 486 k-points, bands at 207 k-points): 18 s on 4 vCPUs (AMD EPYC).", "Our DFT code, r²SCAN single point with density of states (6 atoms, 200 k-points, 1,600-point k-mesh for the density of states): 12 s on 4 vCPUs (AMD EPYC).", "Our DFT code, r²SCAN+SOC single point with density of states (6 atoms, 200 k-points, 1,600-point k-mesh for the density of states): 17 s on 16 vCPUs (AMD EPYC).", "Together these used 22 vCPU-minutes."]}}